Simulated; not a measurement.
{"formula": "Ca2AcPaSb4", "space_group": "P2/m", "property": "refractive index and optical absorption", "method": {"name": "r²SCAN with spin–orbit coupling, by independent particles, with the shift that would give HSE06's gap without the coupling, and without excitons, local fields or phonons", "program": "dft", "known_error": "In our tests it missed 15 measured gaps of compounds of Tl, Pb or Bi by 0.4 eV on average, mostly too low, and eight refractive indices were 4% too high."}, "notes": ["Each transition is smeared by 0.1 eV, which limits how well an onset is placed.", "r²SCAN misplaces the f levels of Pa, so the transitions from or to them are unreliable.", "The remaining notes are on the crystal's structure and ground state.", "Few compounds of Pa have been made, so a missing competing phase is likelier than usual.", "The ground state's two gaps alone don't show whether spin–orbit coupling has inverted the bands."], "caution": "The crystal's structure or ground state is in some doubt; see the notes after the results.", "values": {"refractive_index_at_long_wavelengths": 4.06, "electronic_permittivity": 16.5, "refractive_index_at_589_nm": 3.19, "refractive_index_at_589_nm_by_polarisation": {"at 40° from c": 2.95, "along b": 3.3, "at 20° from a": 3.31}, "birefringence_at_long_wavelengths": 0.268, "birefringence_at_589_nm": 0.363, "abbe_number": null, "onset_of_direct_absorption_at_1_per_μm_eV": 0.46, "onset_above_band_gap_eV": 0.11, "onset_of_direct_absorption_at_10_per_μm_eV": 1.06, "direct_absorption_at_589_nm_per_μm": 38, "efficiency_of_an_ideal_solar_cell_0.5_μm_thick_by_direct_absorption_percent": 7.1}, "structure": {"cell": {"a": 7.761, "b": 4.581, "c": 7.943, "beta": 109.72}, "sites": [["Ca", "1a", 0, 0, 0], ["Ca", "1f", 0, 0.5, 0.5], ["Ac", "1e", 0.5, 0.5, 0], ["Pa", "1g", 0.5, 0, 0.5], ["Sb", "2m", 0.2515, 0, 0.7283], ["Sb", "2n", 0.2614, 0.5, 0.2721]], "relaxed_in": "r²SCAN+rVV10", "starting_structure": "a calculated one from the Alexandria database"}, "ground_state": {"method": "r²SCAN+rVV10", "program": "dft", "energy_above_hull_meV_per_atom": 48, "magnetic_order": "none"}, "notes_on_the_results": {"notes": ["Every transition is moved up by 0.03 eV, which without the coupling would make the least direct gap 0.54 eV, as in HSE06. The coupling narrows r²SCAN's least direct gap by 0.17 eV, to 0.33 eV, which the shift makes 0.36 eV. It narrows r²SCAN's band gap by 0.11 eV, and the same change turns the 0.46 eV in HSE06 into 0.35 eV.", "Some polarisation reaches 1 per μm at 0.39 eV, and at 0.67 eV all of them do, a spread of 0.28 eV. The first polarisation lies at 53° from c and the last at 21° from a, 78° apart.", "Up to 7 eV, the mean ε₂, smoothed by 0.1 eV, has peaks of 14 at 1.3 eV and 11 at 4.7 eV.", "Light of 589 nm lies above the direct gap, so the index there is the real part of a complex one, which we haven't tested and which can change fast with the wavelength. The mean index doesn't rise from 656 nm to 486, where it is 3.37 and 2.91, so it has no Abbe number.", "Sunlight (AM1.5G) offers 67.6 mA/cm² above the band gap of 0.35 eV, of which a film 500 nm thick on a mirror, with no reflection at its front, absorbs 64.5. With only the radiative loss of a perfect absorber with that gap, a film's efficiency would be 7.1%.", "Without the coupling, by the same functional and shift, absorption would reach 1 per μm at 0.61 eV, which is 0.15 eV above its band gap of 0.46 eV; the spread between polarisations would be 0.32 eV; at 589 nm the absorption would be 38 per μm and the index 3.21; a film's efficiency would be 11.9%.", "The remaining notes are on the crystal's structure and ground state.", "In r²SCAN+rVV10, a gap as narrow as this crystal's is often half the real one, or less."]}, "run_times": {"this_property": ["r²SCAN single point, 2 runs (8 atoms): 16 s (36 k-points) and 51 s (128 k-points) on 4 vCPUs (Intel Xeon).", "r²SCAN single point with band energies (8 atoms, 96 k-points, bands at 162 k-points): 17 s on 16 vCPUs (Intel Xeon).", "r²SCAN single point with band energies (8 atoms, 96 k-points, bands at 22 k-points): 33 s on 4 vCPUs (Intel Xeon).", "HSE06 single point with band energies (8 atoms, 54 k-points, bands at 9 k-points): 7.1 min on 16 vCPUs (Intel Xeon).", "r²SCAN+SOC single point with band energies (8 atoms, 54 k-points, with a search for the band edges over many further k-points): 2.7 min on 16 vCPUs (AMD EPYC).", "r²SCAN+SOC ground state and band symmetries (8 atoms, 96 k-points): 67 s on 16 vCPUs (Intel Xeon).", "r²SCAN+SOC single point with independent-particle optics (8 atoms, 150 k-points, 1,200-point k-mesh for the optics, 162 empty bands): 35 min on 32 vCPUs (Intel Xeon).", "r²SCAN single point with independent-particle optics (8 atoms, 150 k-points, 1,200-point k-mesh for the optics, 81 empty bands): 4.7 min on 16 vCPUs (Intel Xeon).", "r²SCAN single point with independent-particle optics (8 atoms, 120 k-points, 81 empty bands, k·p interpolation between the k-points): 34 min on 4 vCPUs (Intel Xeon).", "Together these used 25 vCPU-hours."]}}